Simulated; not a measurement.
{"formula": "Ni3VSe2S2", "space_group": "Cmm2", "property": "relaxed structure and formation energy", "method": {"name": "r²SCAN", "program": "dft", "known_error": "On magnetic metals in our tests, it missed measured formation enthalpies by 0.08 eV per atom and volumes by 2% on average. Its competing phases and elements may have used one too. Put on one zero, their energies agreed within 0.13 meV per atom in nine of ten, but about one magnetic run in fifty ended in another state."}, "notes": ["A learned potential took the relaxation's first steps, and DFT finished it. No distortion of lower symmetry was looked for, except any that an order of spins or orbitals brings, so the crystal may be unstable against one.", "The hull is built from a list of measured and predicted phases of these elements, in the same method. Most of those were relaxed by a learned potential and then loosely by DFT, which in a few left the potential's cell as it was.", "In our tests the cohesive energies of 22 transition metals missed by 0.4 eV per atom on average, and a compound carries its elements' errors in proportion.", "The states at the Fermi level are averaged over about 0.1 eV.", "A label such as Ni1 counts that element's sites, in the structure's order.", "The formation energy is relative to ferromagnetic fcc Ni, bcc V, trigonal Se and orthorhombic S₈.", "Our list of phases has no other structure of this formula, so none was compared.", "Without a U, r²SCAN can turn an insulating sulfide or selenide with moments into a metal, as r²SCAN did GaV₄S₈ in our tests, though most such metals had no gap in HSE06 either.", "r²SCAN can give a metal moments that are too large, or that the real one lacks, and can choose the wrong order."], "values": {"formation_energy_eV_per_atom": -0.623, "energy_above_hull_meV_per_atom": 21, "cohesive_energy_eV_per_atom": 4.32, "band_gap_eV": 0.0, "states_at_fermi_level_per_eV_per_atom": 0.34, "unenhanced_sommerfeld_coefficient_mJ_per_K2_per_mol_of_atoms": 0.81, "density_g_per_cm3": 4.91, "volume_Å3_per_atom": 18.98, "magnetic_order": "ferromagnetic", "kind_of_order_is_decided_in_this_method": true, "net_moment_μB_per_formula_unit": 2.93, "dimensions_of_bonding": 3, "is_polar": true, "nearest_neighbours_Å": {"V–S": 2.2, "Ni–S": 2.23, "V–Se": 2.33}, "neighbours": {"Ni1": "2 S at 2.23 Å, 2 Se at 2.36 Å and 2 V at 2.62 and 2.71 Å [NiS₂Se₂ tetrahedron]", "Ni2": "2 S at 2.23 Å, 2 Se at 2.37 Å and 2 V at 2.67 Å [NiS₂Se₂ tetrahedron, angles 107 to 115°]", "V": "2 S at 2.20 Å, 2 Se at 2.33 Å and 6 Ni (1 at 2.62, 4 at 2.67 and 1 at 2.71 Å) [VS₂Se₂ tetrahedron]", "Se": "1 V at 2.33 Å and 3 Ni (1 at 2.36 and 2 at 2.37 Å)", "S": "1 V at 2.20 Å and 3 Ni at 2.23 Å"}, "shortest_distances_of_other_pairs_Å": {"Ni–Ni": 3.68}, "lowest_mixture_of_other_formulas": [{"formula": "NiSe", "space_group": "P6_3/mmc", "share_of_atoms": 0.5, "formation_energy_eV_per_atom": -0.348, "structure_is_from": "the Materials Project"}, {"formula": "V3S4", "space_group": "C2/m", "share_of_atoms": 0.292, "formation_energy_eV_per_atom": -1.304, "structure_is_from": "the Materials Project"}, {"formula": "Ni3S2", "space_group": "R32", "share_of_atoms": 0.208, "formation_energy_eV_per_atom": -0.432, "structure_is_from": "the Materials Project"}], "energy_above_that_mixture_meV_per_atom": 21}, "structure": {"cell": {"a": 7.618, "b": 7.479, "c": 5.331}, "sites": [["Ni", "2a", 0, 0, 0], ["Ni", "4c", 0.25, 0.25, 0.4758], ["V", "2a", 0, 0, 0.4919], ["Se", "4e", 0, 0.2566, 0.741], ["S", "4d", 0.2342, 0, 0.2506]], "relaxed_in": "r²SCAN", "before_relaxation": {"source": "a calculated one from the Open Quantum Materials Database", "space_group": "Cmm2", "cell": {"a": 7.5, "b": 7.552, "c": 5.319}, "sites": [["Ni", "2a", 0, 0, 0], ["Ni", "4c", 0.25, 0.25, 0.4714], ["V", "2a", 0, 0, 0.4976], ["Se", "4e", 0, 0.2581, 0.7448], ["S", "4d", 0.238, 0, 0.2505]]}}, "notes_on_the_results": {"notes": ["Through its 2 Se and 2 S, each Ni shares edges with 2 V, and corners with 8 Ni (Ni–S/Se–Ni 107 to 114°). Through its 2 Se and 2 S, V shares edges with 6 Ni.", "The relaxed crystal is itself among the listed phases, one from OQMD."]}, "run_times": {"relaxation_and_ground_state": ["The learned potential PET-OMat, first guess at the structure, which DFT may not use (8 atoms): 10 s on 4 vCPUs (AMD EPYC).", "r²SCAN single point, 4 runs (8 atoms): from 16 s (54 k-points, spin-polarised) to 25 s (288 k-points, spin-polarised, light settings) on 4 vCPUs (AMD EPYC), summing to 87 s.", "r²SCAN single point, 10 runs (spin-polarised): from 17 s to 34 s (both of those: 16 atoms, 144 k-points, light settings) on 16 vCPUs (AMD EPYC), summing to 4.1 min.", "r²SCAN relaxation, 2 runs (spin-polarised): 24 s (8 atoms, 250 k-points, 6 steps) and 33 s (16 atoms, 144 k-points, 5 steps) on 16 vCPUs (AMD EPYC).", "r²SCAN single point, 2 runs (8 atoms, 288 k-points, spin-polarised, light settings): 1.8 to 6.4 min each on 4 vCPUs (AMD EPYC).", "r²SCAN single point (8 atoms, 288 k-points, spin-polarised, light settings): 53 s on 16 vCPUs (AMD EPYC).", "r²SCAN single point with band energies, 3 runs (8 atoms, 600 k-points, spin-polarised): from 24 s (bands at 60 k-points) to 34 s (bands at 231 k-points) on 16 vCPUs (AMD EPYC), summing to 82 s.", "Together these used 2.6 vCPU-hours."]}}